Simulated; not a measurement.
{"step": "CNH* → NH* + C*", "face": "Ru(10-15)", "about": "Part of a network of reactions for the thermal atomic layer deposition of Ru on itself. The slab was cut from the crystal at rev-vdW-DF2's lattice (a = 2.711, c = 4.276 Å), and is 7.2 Å thick, with its lowest 50% of atoms held. It has narrow (0001) terraces, between steps of both close-packed sorts. In rev-vdW-DF2's tests of this slab with Cl, CO and an adatom, a finer k-mesh than the energies' moved an energy of adsorption by up to 0.01 eV (0.6%), a wider cell (where the site was the same) by 0.01 eV (0.6%), and more held layers by 0.13 eV (7.0%), where the percentages are of those energies' mean size.", "method": "Plane-wave PAW DFT in our DFT code. rev-vdW-DF2 made the structures and vibrations, from starts that learned potentials proposed, and r²SCAN+rVV10, optB88-vdW and RPBE are single points on those structures. optB88-vdW is close kin to rev-vdW-DF2, so their agreement shows little, and RPBE has no dispersion, so it binds large fragments too weakly. A star marks what is adsorbed. Each fragment is alone in its cell on a clean face, where a film that grows is crowded and rough. Energies are electronic, with no zero-point energy unless they say so. The slab is Ru80, with its lowest 40 atoms held, in a cell of 1.35 nm² by 22.5 Å, with a dipole correction. Its k-mesh is 2×2 shifted for structures and 3×3 for energies, which are extrapolated from a Gaussian smearing of 0.2 eV. Each energy had a search for lower electronic states. rev-vdW-DF2's also tested for a magnet, and the other methods have spin only where it found one. Wavenumbers are with the slab held still, so by the reduced mass the stretch of a bond to one of its atoms is too low, by up to about half where that atom is much the lighter. Reactants and products are each at their lowest found, and apart, from runs that aren't among those timed here. Atoms count as bonded within 1.22 times the sum of their covalent radii plus 0.1 Å, and hollows of different stacking aren't told apart.", "search": "The learned potential PET-MAD began 18 scans and 40 guesses with the bonds half made, and refined the lowest, which it also tried at 24 other places. Another learned potential climbed from 32 copies of the lowest tops. DFT tried 1 of the lowest paths, and a lower one may exist. Moves between sites and conformers are taken to be faster than the step. One calculator jumped between all these structures, which is the likely cause of any warning on its trajectory's energy.", "known_errors": ["Against 15 barriers of small molecules on Ru, Rh, Ir and NiAl, derived from measurements (three are those of functionals that match molecular beams, one of them RPBE), the mean absolute error was 0.41 eV (46% of the mean size) in rev-vdW-DF2, 0.50 (55%) in r²SCAN+rVV10, 0.35 (39%) in optB88-vdW and 0.16 (18%) in RPBE. On average rev-vdW-DF2 put the 7 from the gas 0.56 eV (77%) too low, the 5 splittings on the surface 0.29 eV (31%) too low and the 3 recombinations 0.28 eV (22%) too high. In rev-vdW-DF2, 29 differences between them of over 0.2 eV (0.87 on average) were 58% off, and 86% had the right sign. So rev-vdW-DF2 missed our pass mark (0.2 eV and 25%, with differences under 50% off and 85% right in sign). RPBE met it. Trends between faces are barely tested. No measured case had a halogen, a precursor or a large ligand, or was on Mo or a silicide.", "A random 162 steps were searched again on PET-MAD alone, about three times as hard and from another seed. In rev-vdW-DF2 its top was over 0.1 eV lower (about 14% of a typical barrier) in 24, and that much higher in 11. Only 10 of the lower ones were converged saddles that lead to the products, and those were at most 0.5 eV lower.", "As a test of the program alone, VASP made r²SCAN+rVV10 single points on the same structures for 1099 steps of smaller fragments without spin. Its barriers differed from our DFT code's by a mean 0.004 eV (0.6% of their mean size), and by at most 0.03."], "outcome": "The top is a saddle that was converged on DFT's forces, with a negative curvature along its mode. DFT relaxations from its two sides gave the structures before and after it. Those could stop at 0.05 eV/Å, so either may be a shelf and no true minimum.", "top_above_the_reactants_eV": {"rev-vdW-DF2": 1.1, "r²SCAN+rVV10": 1.11, "optB88-vdW": 1.1, "RPBE": 1.1, "range": "0.01 eV, 1% of their mean size (0.01 eV without RPBE)"}, "reaction_energy_eV": {"rev-vdW-DF2": 0.03, "r²SCAN+rVV10": -0.03, "optB88-vdW": 0.1, "RPBE": 0.03, "range": "0.13 eV, of values near zero (0.13 eV without RPBE)", "signs": "too near zero to tell"}, "rates": {"about": "By transition-state theory, at kT/h over the highest in free energy of the top and the two sides, with no tunnelling, diffusion or count of equivalent paths. Where two fragments meet, a constant is per site, and is to be multiplied by both coverages. The adsorbate's atoms vibrate harmonically on a rigid slab, with imaginary modes and those under 50 cm⁻¹ raised to that, which understates the entropy of what is loosely bound.", "°C": [200, 300, 400], "forward": {"rev-vdW-DF2_zero_point_change_to_the_top_eV": -0.07, "rev-vdW-DF2_prefactor_over_the_top_at_300_°C_per_s": "7.8e+12", "log10_rate_constant_per_s": {"rev-vdW-DF2": [1.8, 3.8, 5.2], "r²SCAN+rVV10": [1.7, 3.7, 5.1], "optB88-vdW": [1.9, 3.8, 5.2], "RPBE": [1.8, 3.8, 5.2], "range": [0.2, 0.1, 0.1], "range_without_RPBE": [0.2, 0.1, 0.1]}}, "backward": {"rev-vdW-DF2_zero_point_change_to_the_top_eV": -0.02, "rev-vdW-DF2_prefactor_over_the_top_at_300_°C_per_s": "6.1e+12", "log10_rate_constant_per_s": {"rev-vdW-DF2": [1.5, 3.5, 4.9], "r²SCAN+rVV10": [0.7, 2.9, 4.3], "optB88-vdW": [2.3, 4.1, 5.4], "RPBE": [1.5, 3.5, 4.9], "range": [1.6, 1.2, 1.1], "range_without_RPBE": [1.6, 1.2, 1.1]}}}, "in_rev-vdW-DF2": {"apart": {"CNH*": "C to 3 Ru; N to 2 Ru", "C*": "C to 5 Ru", "NH*": "N to 3 Ru"}, "along_the_path": {"before": {"eV_against_the_top_on_the_structures_mesh": -1.09, "parting_C1–N2_Å": 1.39, "bonded": "C to 3 Ru; N to 2 Ru"}, "top": {"eV_against_the_top_on_the_structures_mesh": 0.0, "parting_C1–N2_Å": 2.07, "bonded": "C to 3 Ru; N to 2 Ru"}, "after": {"eV_against_the_top_on_the_structures_mesh": -0.34, "parting_C1–N2_Å": 3.09, "bonded": "C to 3 Ru; N to 2 Ru"}}, "at_the_top": {"bonds_to_the_slab_Å": {"C1–Ru(s)": [1.95, 1.96, 1.96], "N2–Ru(s)": [1.97, 1.97]}, "own_bonds_Å": {"N2–H3": 1.03}, "bader_charge_e": -1.06, "bader_charges_e": {"C1": -0.52, "N2": -0.94, "H3": 0.4}, "work_function_eV": {"clean": 4.87, "with_it": 4.75}, "d_band_centre_of_the_bonded_atoms_when_clean_eV": -1.45, "largest_move_of_a_slab_atom_Å": 0.11, "wavenumbers_cm-1": "421i 360 395 484 498 567 642 704 3377", "structure_Å": "C1 0.00 0.00 -0.20; N2 1.67 0.18 1.01; H3 1.12 0.12 1.88; Ru(s) 0.26 1.47 -1.48; Ru(s) 0.56 -1.38 -1.48; Ru(s) -1.89 -0.20 -0.65; Ru(s) 2.50 1.60 -0.08; Ru(s) 2.79 -1.02 -0.08"}}, "run_times": ["a search for a fragment's poses with the learned potential PET-MAD (83 atoms): 266 s on 16 vCPUs (Intel Xeon).", "a search for a step's saddles with the learned potential PET-MAD (83 atoms): 285 s on 16 vCPUs (Intel Xeon).", "rev-vdW-DF2 search for a saddle and its ends in our DFT code, with the learned potential PET-MAD choosing the steps (83 atoms): 513 s on 16 vCPUs (Intel Xeon).", "rev-vdW-DF2 relaxation of a slab in our DFT code (80 atoms): 45 s on 16 vCPUs (AMD EPYC).", "rev-vdW-DF2 single point on a slab in our DFT code, with a search for lower electronic states, 3 runs (80 to 83 atoms): 29 to 513 s each on 16 vCPUs (AMD EPYC).", "r²SCAN+rVV10 single point on a slab in our DFT code, with a search for lower electronic states, 2 runs (80 to 83 atoms): 156 to 362 s each on 16 vCPUs (AMD EPYC).", "optB88-vdW single point on a slab in our DFT code, with a search for lower electronic states, 2 runs (80 to 83 atoms): 54 to 77 s each on 16 vCPUs (AMD EPYC, Intel Xeon).", "RPBE single point on a slab in our DFT code, with a search for lower electronic states, 2 runs (80 to 83 atoms): 37 to 42 s each on 16 vCPUs (AMD EPYC).", "searches for saddles and their ends with a learned potential, and not DFT (83 atoms): 21 s on one shared H100.", "rev-vdW-DF2 force constants of an adsorbate by finite differences in our DFT code (83 atoms): 356 s on 16 vCPUs (AMD EPYC)."]}